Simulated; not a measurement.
{"formula": "InOBr", "space_group": "Pmmn", "property": "refractive index and optical absorption", "method": {"name": "r²SCAN+rVV10 by independent particles, moved to HSE06's gap, without excitons, local fields, phonons or spin–orbit coupling", "program": "dft", "known_error": "In our tests on 54 crystals with direct gaps over 1.2 eV, it missed the refractive index measured below the gap by 3% on average, while Abbe numbers were about a quarter too high, and absorption near the edge was often only half the measured."}, "notes": ["Local fields would lower the index and the absorption most for light polarised perpendicular to its layers. In our tests on four layered semiconductors, that index less the one within the layers was 0.2 to 0.6 too high, so a large birefringence may be half the real one, and a small one many times too small or of the wrong sign.", "The onsets share the error of HSE06's gap. In our tests on 31 oxides and halides of Zn, Cd, Ga, In, Ge, Sn or Sb, HSE06's gap was nearly always narrower than the measured one, by 0.55 eV on average.", "The remaining notes are on the crystal's structure and ground state.", "The gap in r²SCAN+rVV10 is typically 20 to 30% too narrow, by our tests."], "caution": "Some of these results are doubtful; see the notes after them.", "values": {"refractive_index_at_long_wavelengths": 1.97, "electronic_permittivity": 3.87, "refractive_index_at_589_nm": 2.02, "refractive_index_at_589_nm_by_polarisation": {"along a": 2.1, "along b": 1.91, "along c": 2.06}, "birefringence_at_long_wavelengths": 0.172, "birefringence_at_589_nm": 0.192, "abbe_number": 23, "onset_of_direct_absorption_at_1_per_μm_eV": 3.57, "onset_above_band_gap_eV": 0.25, "onset_of_direct_absorption_at_10_per_μm_eV": 4.53, "direct_absorption_at_589_nm_per_μm": 0, "efficiency_of_an_ideal_solar_cell_0.5_μm_thick_by_direct_absorption_percent": 0.9}, "structure": {"origin_choice": 2, "cell": {"a": 3.632, "b": 4.054, "c": 8.655}, "sites": [["In", "2a", 0.25, 0.25, 0.1145], ["O", "2b", 0.25, 0.75, 0.0379], ["Br", "2b", 0.25, 0.75, 0.66]], "relaxed_in": "r²SCAN+rVV10", "starting_structure": "a calculated one from the Materials Project"}, "ground_state": {"method": "r²SCAN+rVV10", "program": "dft", "energy_above_hull_meV_per_atom": 0, "magnetic_order": "none"}, "notes_on_the_results": {"notes": ["Every transition is moved up by 0.66 eV, which makes the least direct gap 3.51 eV, as in HSE06. The band gap in HSE06 is 3.32 eV, and without phonons nothing is absorbed between the two.", "The transition across r²SCAN+rVV10's least direct gap, at Γ, is allowed: its Kane energy 2|p|²/m is 2.37 eV, as a mean over polarisations (2.9 along a, 4.2 along b and 0.00 along c). That is summed over the 2 transitions within about 0.03 eV of the lowest.", "Some polarisation reaches 1 per μm at 3.53 eV, and at 3.81 eV all of them do, a spread of 0.27 eV. By axis, it is first reached at 3.55 eV along a, 3.53 eV along b and 3.81 eV along c.", "Up to 11 eV, the mean ε₂, smoothed, has peaks of 3.8 at 6.2 eV and 6.0 at 8.4 eV.", "Spin–orbit coupling, which is left out, narrows the least direct gap by 0.13 eV, and may move the onsets by as much."]}, "run_times": {"this_property": ["HSE06 single point with band energies (6 atoms, 108 k-points, bands at 9 k-points): 13 s on 16 vCPUs (AMD EPYC).", "r²SCAN+rVV10 single point with independent-particle optics, 2 runs (6 atoms, 144 k-points): 10 s (1 k-point for the optics, 12 empty bands) and 88 s (25 empty bands) on 4 vCPUs (AMD EPYC).", "Together these used 10 vCPU-minutes."]}}